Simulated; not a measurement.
{"material": "amorphous B₀.₆Ga₀.₄O₁.₅ on InAs", "family": "amorphous insulators on silicon, germanium and other cubic channels", "design": {"channel": "InAs", "host": "B", "guest": "Ga", "share": 0.4, "nitrogen": 0}, "what": "one periodic stack of amorphous B₀.₆Ga₀.₄O₁.₅ and InAs(001), with two interfaces", "formula": "Ga31In48As40B47O129", "method": "A stack is periodic, with two abrupt interfaces on InAs(001), and has no native oxide, interlayer, hydrogen or fixed charge. Both of the channel's faces end in In. The insulator has just enough extra anions to take the electrons of the faces' cut bonds. The insulator was melted and quenched between the faces by the learned potential PET-MAD, with every mass set to 25 u, under restraints that keep the channel whole, its back bonds free of anions, the anions apart and the film unpolarised. Then r²SCAN relaxed it for up to about eight steps at one k-point, with the channel's inner planes held, and lined up the two sides by the potentials at their atoms. The insulator's edges are medians over 6 cells of the glass alone, which PET-MAD quenched and r²SCAN relaxed. They are from PBE0 with 1/ε∞ of exact exchange, in one snapshot of PET-MAD's zero-point and 300 K vibrations. The channel's edges are HSE06's at r²SCAN's lattice, with the valence edge raised as spin–orbit coupling raises r²SCAN's. The code is our DFT code, but for the channel's lattice and spin–orbit shift and the glass's ε∞, which are VASP's.", "check_against_measurements": {"summary": "This method failed its check, against internal photoemission from one group on 12 channels and photoemission from seven groups on silicon. Between channels, a change in the insulator's conduction edge over the channel's valence edge was 0.68 eV off (root mean square), where 0.5 was allowed and predicting no change gives 0.70. A change of insulator was 0.69 eV off for electrons, against 0.64, and 0.87 for holes, against 0.92. Without silica, both were about twice as far off as predicting no change. Against internal photoemission, the conduction edges of insulators other than silica lay 0.5 eV too low on silicon, on average, and 0.5 eV too high on germanium. Barriers for holes were 0.7 eV too high on average, and Al₂O₃'s and HfO₂'s on silicon 0.9 to 2.3 eV too high. Nine of the alloy channels weren't compared, SiGe among them. The channel's gap, which the barrier for electrons subtracts, is unchecked, as are the density, the permittivity and the bonds.", "properties": {}}, "caveats": ["The potential feels no long-range field, and it sets where the ions near the interface end up, and so the interface's dipole. Melting eight pairs again in r²SCAN moved their mean barriers by up to 0.7 eV, and the standard errors leave that out.", "A stack has a gap if r²SCAN gives it over 0.3 eV at its one k-point. The others are averaged in, and the mean is unsound if they are the majority.", "By our own rule, a cell is partly crystallised if its cations' strongest Bragg peak is over half a perfect crystal's. Glassy ones have 0.15 to 0.4 of it, and some lie between.", "The hybrid's gaps of these glasses can miss those of real films by about 2 eV either way. Silica's is 9.9 eV against a measured 8.9 (Afanas'ev and Stesmans, 2000)."], "this_stack": {"electron_barrier_ev": 3.137, "hole_barrier_ev": 3.977, "r2scan_gap_at_one_k_point_ev": 1.277}, "mean_of_all_stacks": {"electron_barrier_ev": 3.417, "hole_barrier_ev": 3.695, "percent_with_a_gap": 100.0}, "partly_crystallised": false, "strongest_bragg_peak_of_the_cations": 0.127, "mean_atom_of_the_channel_faces": {"bonds_to_insulator_anions": 2.688, "bonds_to_insulator_cations": 0.312, "bonds_along_the_face": 0.0, "share_with_under_four_bonds": 0.0}, "largest_force_left_ev_angstrom": 0.099, "quench_ps": 14.7, "structure_from_learned_potential": {"lattice_angstrom": [[12.219, 0.0, 0.0], [0.0, 12.219, 0.0], [0.0, 0.0, 34.636]], "sites_fractional": [["In", 0.9987, 0.0218, 0.4368], ["In", 0.2595, 0.2549, 0.4247], ["In", 0.0295, 0.5202, 0.4572], ["In", 0.2682, 0.7426, 0.4305], ["In", 0.4855, 0.9947, 0.4435], ["In", 0.711, 0.2321, 0.4438], ["In", 0.5095, 0.4511, 0.4534], ["In", 0.7323, 0.7229, 0.4363], ["As", 0.1154, 0.3875, 0.3967], ["As", 0.3819, 0.1133, 0.3908], ["As", 0.1203, 0.8747, 0.3989], ["As", 0.3986, 0.6089, 0.3963], ["As", 0.6257, 0.3733, 0.3945], ["As", 0.8565, 0.1292, 0.3975], ["As", 0.6186, 0.8726, 0.4004], ["As", 0.8893, 0.6178, 0.4006], ["In", 0.9975, 0.2534, 0.3542], ["In", 0.2435, 0.9944, 0.3514], ["In", 0.9963, 0.7471, 0.3534], ["In", 0.2524, 0.5029, 0.354], ["In", 0.5027, 0.2513, 0.3506], ["In", 0.7451, 0.9948, 0.353], ["In", 0.4977, 0.7473, 0.3523], ["In", 0.7573, 0.5028, 0.3539], ["As", 0.125, 0.125, 0.3087], ["As", 0.375, 0.375, 0.3087], ["As", 0.125, 0.625, 0.3087], ["As", 0.375, 0.875, 0.3087], ["As", 0.625, 0.125, 0.3087], ["As", 0.875, 0.375, 0.3087], ["As", 0.625, 0.625, 0.3087], ["As", 0.875, 0.875, 0.3087], ["In", 0.0, 0.0, 0.2646], ["In", 0.25, 0.25, 0.2646], ["In", 0.0, 0.5, 0.2646], ["In", 0.25, 0.75, 0.2646], ["In", 0.5, 0.0, 0.2646], ["In", 0.75, 0.25, 0.2646], ["In", 0.5, 0.5, 0.2646], ["In", 0.75, 0.75, 0.2646], ["As", 0.125, 0.375, 0.2205], ["As", 0.375, 0.125, 0.2205], ["As", 0.125, 0.875, 0.2205], ["As", 0.375, 0.625, 0.2205], ["As", 0.625, 0.375, 0.2205], ["As", 0.875, 0.125, 0.2205], ["As", 0.625, 0.875, 0.2205], ["As", 0.875, 0.625, 0.2205], ["In", 0.0, 0.25, 0.1764], ["In", 0.25, 0.0, 0.1764], ["In", 0.0, 0.75, 0.1764], ["In", 0.25, 0.5, 0.1764], ["In", 0.5, 0.25, 0.1764], ["In", 0.75, 0.0, 0.1764], ["In", 0.5, 0.75, 0.1764], ["In", 0.75, 0.5, 0.1764], ["As", 0.125, 0.125, 0.1323], ["As", 0.375, 0.375, 0.1323], ["As", 0.125, 0.625, 0.1323], ["As", 0.375, 0.875, 0.1323], ["As", 0.625, 0.125, 0.1323], ["As", 0.875, 0.375, 0.1323], ["As", 0.625, 0.625, 0.1323], ["As", 0.875, 0.875, 0.1323], ["In", 0.9916, 0.0137, 0.087], ["In", 0.2541, 0.2464, 0.0856], ["In", 0.0039, 0.4964, 0.0875], ["In", 0.2575, 0.7394, 0.0893], ["In", 0.497, 0.0074, 0.0888], ["In", 0.7598, 0.2402, 0.0867], ["In", 0.4995, 0.5002, 0.0891], ["In", 0.7479, 0.7529, 0.0906], ["As", 0.1263, 0.3763, 0.0402], ["As", 0.3982, 0.1414, 0.0415], ["As", 0.1249, 0.8727, 0.0535], ["As", 0.3878, 0.6282, 0.0428], ["As", 0.6347, 0.3796, 0.0467], ["As", 0.8695, 0.1243, 0.0349], ["As", 0.6368, 0.8891, 0.0476], ["As", 0.8681, 0.6253, 0.0466], ["In", 0.9907, 0.2661, 0.9927], ["In", 0.2654, 0.9937, 0.0167], ["In", 0.9746, 0.7792, 0.0126], ["In", 0.2619, 0.5013, 0.9998], ["In", 0.5194, 0.3189, 0.9881], ["In", 0.7309, 0.9849, 0.9859], ["In", 0.5121, 0.7762, 0.0025], ["In", 0.7229, 0.5296, 0.001], ["O", 0.5838, 0.3134, 0.4838], ["O", 0.5977, 0.5811, 0.7545], ["O", 0.2979, 0.7217, 0.6373], ["Ga", 0.8238, 0.0679, 0.521], ["O", 0.1492, 0.198, 0.5865], ["Ga", 0.6256, 0.2837, 0.7521], ["Ga", 0.6048, 0.139, 0.9173], ["O", 0.9186, 0.3954, 0.4655], ["O", 0.6958, 0.6304, 0.8799], ["B", 0.1895, 0.1582, 0.5523], ["O", 0.7315, 0.8023, 0.6664], ["O", 0.6039, 0.3933, 0.6562], ["B", 0.3049, 0.382, 0.8696], ["O", 0.0993, 0.215, 0.9451], ["O", 0.9584, 0.3507, 0.7751], ["O", 0.2948, 0.1277, 0.5476], ["O", 0.8566, 0.1705, 0.6619], ["B", 0.8963, 0.4834, 0.9404], ["O", 0.6113, 0.2023, 0.7965], ["O", 0.4362, 0.9282, 0.623], ["O", 0.1546, 0.6613, 0.8634], ["O", 0.2548, 0.8828, 0.5175], ["B", 0.644, 0.5676, 0.79], ["Ga", 0.2033, 0.3059, 0.7046], ["O", 0.2382, 0.7981, 0.9364], ["O", 0.578, 0.1305, 0.4657], ["Ga", 0.1455, 0.5713, 0.5422], ["O", 0.6696, 0.6623, 0.811], ["O", 0.4614, 0.5453, 0.7073], ["O", 0.211, 0.7928, 0.7953], ["O", 0.551, 0.9921, 0.6744], ["O", 0.1631, 0.17, 0.7358], ["B", 0.1723, 0.1397, 0.962], ["B", 0.7897, 0.1938, 0.6326], ["Ga", 0.0383, 0.4468, 0.8733], ["O", 0.452, 0.8257, 0.6809], ["O", 0.3038, 0.538, 0.56], ["O", 0.7453, 0.9162, 0.8811], ["Ga", 0.2696, 0.4918, 0.476], ["B", 0.8673, 0.2971, 0.7612], ["O", 0.3467, 0.3372, 0.685], ["Ga", 0.3314, 0.2404, 0.6425], ["Ga", 0.9576, 0.8663, 0.9333], ["B", 0.4809, 0.9191, 0.6585], ["O", 0.3543, 0.859, 0.9878], ["O", 0.3544, 0.0666, 0.7093], ["B", 0.7489, 0.3978, 0.8116], ["B", 0.1565, 0.154, 0.4857], ["Ga", 0.3598, 0.819, 0.6013], ["O", 0.1299, 0.9693, 0.7864], ["O", 0.437, 0.7483, 0.5642], ["B", 0.1063, 0.4991, 0.6775], ["O", 0.0938, 0.3968, 0.6904], ["Ga", 0.791, 0.1413, 0.7075], ["B", 0.0318, 0.7181, 0.5129], ["O", 0.6851, 0.5013, 0.5787], ["O", 0.5807, 0.8889, 0.9589], ["Ga", 0.6274, 0.9905, 0.7615], ["B", 0.0652, 0.8776, 0.6757], ["O", 0.9735, 0.8897, 0.7006], ["O", 0.5199, 0.9191, 0.8312], ["B", 0.5338, 0.5075, 0.7351], ["O", 0.4013, 0.5352, 0.501], ["B", 0.2114, 0.5856, 0.8837], ["O", 0.0976, 0.1523, 0.4528], ["O", 0.0562, 0.8102, 0.7564], ["O", 0.0785, 0.9205, 0.5415], ["O", 0.0544, 0.3662, 0.6005], ["B", 0.4005, 0.5317, 0.5405], ["O", 0.8519, 0.4527, 0.8205], ["O", 0.8622, 0.8228, 0.7494], ["O", 0.2775, 0.1354, 0.9486], ["B", 0.1639, 0.7275, 0.9549], ["O", 0.3667, 0.8615, 0.4615], ["O", 0.7723, 0.6685, 0.4911], ["O", 0.7248, 0.3113, 0.8384], ["B", 0.6336, 0.6593, 0.8496], ["O", 0.135, 0.0782, 0.9911], ["O", 0.4966, 0.2314, 0.9361], ["O", 0.7419, 0.009, 0.723], ["O", 0.3899, 0.0163, 0.4983], ["Ga", 0.7533, 0.8626, 0.7119], ["Ga", 0.3461, 0.6256, 0.677], ["O", 0.6469, 0.9864, 0.5775], ["O", 0.2081, 0.3334, 0.7608], ["O", 0.6524, 0.8369, 0.7526], ["Ga", 0.1539, 0.731, 0.6194], ["O", 0.0154, 0.9871, 0.9123], ["B", 0.5544, 0.5538, 0.9537], ["O", 0.2141, 0.8332, 0.5828], ["O", 0.2453, 0.3511, 0.6106], ["O", 0.3914, 0.4265, 0.8921], ["O", 0.5966, 0.6378, 0.9765], ["Ga", 0.1217, 0.2221, 0.8909], ["O", 0.132, 0.733, 0.5316], ["O", 0.7649, 0.3449, 0.7691], ["O", 0.604, 0.4544, 0.9581], ["O", 0.3203, 0.6071, 0.8911], ["O", 0.64, 0.1472, 0.8624], ["B", 0.001, 0.9088, 0.5143], ["Ga", 0.5668, 0.1363, 0.6631], ["O", 0.4659, 0.5748, 0.931], ["O", 0.3983, 0.5256, 0.6382], ["O", 0.1548, 0.9417, 0.6803], ["B", 0.4169, 0.0094, 0.7342], ["O", 0.9759, 0.8067, 0.4989], ["O", 0.5009, 0.0576, 0.7527], ["O", 0.1357, 0.0816, 0.8702], ["O", 0.5824, 0.8495, 0.535], ["B", 0.7073, 0.581, 0.4892], ["O", 0.4403, 0.203, 0.5099], ["O", 0.267, 0.2851, 0.8882], ["Ga", 0.8263, 0.634, 0.902], ["O", 0.8071, 0.2068, 0.4991], ["Ga", 0.6951, 0.4886, 0.6367], ["B", 0.7213, 0.0599, 0.5907], ["B", 0.3354, 0.8424, 0.949], ["O", 0.7149, 0.9796, 0.8051], ["O", 0.4978, 0.511, 0.5601], ["O", 0.5461, 0.0027, 0.9038], ["O", 0.8224, 0.5663, 0.9514], ["O", 0.6266, 0.577, 0.4619], ["O", 0.5277, 0.6904, 0.8567], ["O", 0.6472, 0.2032, 0.7055], ["B", 0.0914, 0.9832, 0.8841], ["O", 0.1892, 0.6309, 0.9701], ["B", 0.9075, 0.5643, 0.6622], ["O", 0.4093, 0.661, 0.8024], ["O", 0.3379, 0.994, 0.8377], ["O", 0.5379, 0.396, 0.7374], ["Ga", 0.9114, 0.3715, 0.6068], ["B", 0.6494, 0.9371, 0.5412], ["O", 0.8534, 0.4151, 0.5552], ["O", 0.2071, 0.5456, 0.6681], ["O", 0.6137, 0.6713, 0.5576], ["O", 0.9449, 0.9974, 0.498], ["O", 0.8736, 0.8822, 0.9769], ["Ga", 0.4663, 0.4238, 0.6724], ["B", 0.3328, 0.9174, 0.4941], ["O", 0.711, 0.9744, 0.5115], ["O", 0.0548, 0.797, 0.6491], ["Ga", 0.1882, 0.4493, 0.7945], ["B", 0.5412, 0.7597, 0.5532], ["B", 0.3509, 0.1285, 0.5109], ["B", 0.5156, 0.9214, 0.9292], ["B", 0.5905, 0.5666, 0.5651], ["O", 0.8736, 0.7784, 0.8998], ["O", 0.7029, 0.1244, 0.9553], ["O", 0.6576, 0.4694, 0.807], ["O", 0.0148, 0.562, 0.6698], ["O", 0.8552, 0.4834, 0.6387], ["B", 0.9483, 0.4249, 0.8042], ["O", 0.1247, 0.8916, 0.8661], ["O", 0.9289, 0.5164, 0.9022], ["B", 0.7561, 0.471, 0.5495], ["B", 0.3951, 0.5333, 0.9045], ["O", 0.7242, 0.4868, 0.5126], ["B", 0.659, 0.2245, 0.8313], ["Ga", 0.2084, 0.0471, 0.8218], ["O", 0.0456, 0.4701, 0.8189], ["O", 0.8786, 0.2035, 0.7426], ["Ga", 0.2637, 0.5076, 0.614], ["O", 0.2108, 0.5609, 0.763], ["O", 0.0538, 0.7638, 0.9561], ["O", 0.6983, 0.1207, 0.625], ["B", 0.1313, 0.862, 0.7789], ["Ga", 0.2098, 0.0678, 0.698], ["O", 0.0032, 0.6112, 0.5119], ["O", 0.9229, 0.3976, 0.9611], ["O", 0.8456, 0.6477, 0.6756], ["B", 0.1929, 0.2228, 0.7695], ["O", 0.1347, 0.5918, 0.5957], ["Ga", 0.2179, 0.7886, 0.8502], ["O", 0.4131, 0.8736, 0.9228], ["Ga", 0.7578, 0.832, 0.7921], ["Ga", 0.2905, 0.6788, 0.7705], ["O", 0.2099, 0.1863, 0.8051], ["O", 0.8344, 0.7946, 0.8344], ["B", 0.813, 0.8372, 0.8694], ["B", 0.395, 0.8202, 0.7144], ["O", 0.7952, 0.2837, 0.6103], ["B", 0.146, 0.3031, 0.5994], ["O", 0.6731, 0.6326, 0.6426], ["O", 0.2062, 0.1874, 0.6646], ["Ga", 0.638, 0.991, 0.8526], ["O", 0.2683, 0.163, 0.4805], ["Ga", 0.3474, 0.2633, 0.9342], ["B", 0.9667, 0.8432, 0.736], ["B", 0.7485, 0.6942, 0.661], ["O", 0.0165, 0.3033, 0.8722], ["O", 0.3353, 0.7234, 0.7206], ["O", 0.4693, 0.2061, 0.6333], ["O", 0.8187, 0.0814, 0.5735], ["O", 0.1642, 0.492, 0.8967], ["O", 0.39, 0.8986, 0.7419], ["O", 0.1876, 0.6084, 0.4564], ["B", 0.5295, 0.2147, 0.4876], ["O", 0.3723, 0.8046, 0.8474], ["O", 0.3466, 0.3876, 0.4498], ["B", 0.4129, 0.9153, 0.8386], ["O", 0.3549, 0.3701, 0.9732], ["B", 0.1732, 0.8474, 0.5439], ["B", 0.4397, 0.7142, 0.834], ["O", 0.1538, 0.455, 0.508], ["O", 0.1143, 0.1564, 0.5221], ["Ga", 0.87, 0.3388, 0.5075], ["O", 0.2777, 0.4178, 0.835]]}, "structure_after_r2scan": {"lattice_angstrom": [[12.219, 0.0, 0.0], [0.0, 12.219, 0.0], [0.0, 0.0, 34.636]], "sites_fractional": [["In", 0.9943, 0.0181, 0.4364], ["In", 0.2652, 0.2578, 0.4244], ["In", 0.0289, 0.5149, 0.4566], ["In", 0.2667, 0.7473, 0.4326], ["In", 0.4822, 0.9984, 0.4465], ["In", 0.7082, 0.2358, 0.4433], ["In", 0.5116, 0.4598, 0.4534], ["In", 0.7341, 0.7281, 0.4374], ["As", 0.117, 0.3872, 0.397], ["As", 0.3842, 0.1131, 0.3912], ["As", 0.1188, 0.8744, 0.3991], ["As", 0.3995, 0.616, 0.3977], ["As", 0.6251, 0.3774, 0.3945], ["As", 0.8556, 0.1315, 0.3978], ["As", 0.6185, 0.8776, 0.4026], ["As", 0.8883, 0.6185, 0.4015], ["In", 0.9983, 0.2532, 0.3545], ["In", 0.2437, 0.9948, 0.3521], ["In", 0.9964, 0.7464, 0.3536], ["In", 0.255, 0.5063, 0.3548], ["In", 0.504, 0.2522, 0.351], ["In", 0.7451, 0.9955, 0.3535], ["In", 0.5014, 0.7515, 0.3531], ["In", 0.7581, 0.5041, 0.3541], ["As", 0.125, 0.125, 0.3087], ["As", 0.375, 0.375, 0.3087], ["As", 0.125, 0.625, 0.3087], ["As", 0.375, 0.875, 0.3087], ["As", 0.625, 0.125, 0.3087], ["As", 0.875, 0.375, 0.3087], ["As", 0.625, 0.625, 0.3087], ["As", 0.875, 0.875, 0.3087], ["In", 0.0, 0.0, 0.2646], ["In", 0.25, 0.25, 0.2646], ["In", 0.0, 0.5, 0.2646], ["In", 0.25, 0.75, 0.2646], ["In", 0.5, 0.0, 0.2646], ["In", 0.75, 0.25, 0.2646], ["In", 0.5, 0.5, 0.2646], ["In", 0.75, 0.75, 0.2646], ["As", 0.125, 0.375, 0.2205], ["As", 0.375, 0.125, 0.2205], ["As", 0.125, 0.875, 0.2205], ["As", 0.375, 0.625, 0.2205], ["As", 0.625, 0.375, 0.2205], ["As", 0.875, 0.125, 0.2205], ["As", 0.625, 0.875, 0.2205], ["As", 0.875, 0.625, 0.2205], ["In", 0.0, 0.25, 0.1764], ["In", 0.25, 0.0, 0.1764], ["In", 0.0, 0.75, 0.1764], ["In", 0.25, 0.5, 0.1764], ["In", 0.5, 0.25, 0.1764], ["In", 0.75, 0.0, 0.1764], ["In", 0.5, 0.75, 0.1764], ["In", 0.75, 0.5, 0.1764], ["As", 0.125, 0.125, 0.1323], ["As", 0.375, 0.375, 0.1323], ["As", 0.125, 0.625, 0.1323], ["As", 0.375, 0.875, 0.1323], ["As", 0.625, 0.125, 0.1323], ["As", 0.875, 0.375, 0.1323], ["As", 0.625, 0.625, 0.1323], ["As", 0.875, 0.875, 0.1323], ["In", 0.9913, 0.012, 0.0867], ["In", 0.2539, 0.2465, 0.0855], ["In", 0.0035, 0.4955, 0.0872], ["In", 0.2553, 0.7408, 0.0889], ["In", 0.4983, 0.006, 0.0882], ["In", 0.7599, 0.2388, 0.0864], ["In", 0.4991, 0.5001, 0.0887], ["In", 0.7492, 0.7509, 0.0901], ["As", 0.1224, 0.371, 0.0399], ["As", 0.3977, 0.1405, 0.0408], ["As", 0.1219, 0.8714, 0.0515], ["As", 0.3818, 0.6238, 0.0421], ["As", 0.6289, 0.3731, 0.0463], ["As", 0.8644, 0.1171, 0.0345], ["As", 0.6322, 0.8823, 0.0467], ["As", 0.8633, 0.6186, 0.0454], ["In", 0.9904, 0.2541, 0.993], ["In", 0.2614, 0.9956, 0.0152], ["In", 0.9694, 0.7741, 0.0125], ["In", 0.2574, 0.4938, 0.999], ["In", 0.5107, 0.3102, 0.9879], ["In", 0.7241, 0.9751, 0.985], ["In", 0.5031, 0.7697, 0.0018], ["In", 0.713, 0.5226, 0.0005], ["O", 0.5841, 0.3213, 0.4846], ["O", 0.5735, 0.5565, 0.757], ["O", 0.285, 0.7107, 0.6381], ["Ga", 0.8107, 0.0602, 0.5187], ["O", 0.1241, 0.1964, 0.5822], ["Ga", 0.6177, 0.2633, 0.7493], ["Ga", 0.5969, 0.1299, 0.9161], ["O", 0.918, 0.391, 0.4676], ["O", 0.6743, 0.6148, 0.8824], ["B", 0.18, 0.1571, 0.5506], ["O", 0.705, 0.7873, 0.6708], ["O", 0.5862, 0.3783, 0.6545], ["B", 0.2966, 0.374, 0.8684], ["O", 0.0979, 0.213, 0.9431], ["O", 0.9492, 0.3387, 0.7715], ["O", 0.2896, 0.1443, 0.5491], ["O", 0.843, 0.1283, 0.6585], ["B", 0.8882, 0.466, 0.9391], ["O", 0.6172, 0.1693, 0.7924], ["O", 0.4207, 0.92, 0.624], ["O", 0.1401, 0.6543, 0.8639], ["O", 0.2496, 0.902, 0.5237], ["B", 0.6228, 0.5412, 0.7921], ["Ga", 0.1879, 0.2911, 0.7029], ["O", 0.225, 0.7946, 0.936], ["O", 0.5725, 0.1393, 0.4658], ["Ga", 0.1428, 0.5691, 0.5407], ["O", 0.6444, 0.6338, 0.8134], ["O", 0.4422, 0.5218, 0.7085], ["O", 0.193, 0.7753, 0.7932], ["O", 0.5425, 0.9802, 0.6737], ["O", 0.1452, 0.1568, 0.7331], ["B", 0.169, 0.1396, 0.9614], ["B", 0.7783, 0.1704, 0.6314], ["Ga", 0.0267, 0.4354, 0.8713], ["O", 0.4419, 0.8149, 0.6811], ["O", 0.2967, 0.5326, 0.5604], ["O", 0.7305, 0.8936, 0.8835], ["Ga", 0.2702, 0.4933, 0.4754], ["B", 0.8593, 0.2852, 0.7565], ["O", 0.3307, 0.3206, 0.6831], ["Ga", 0.3156, 0.226, 0.6403], ["Ga", 0.9457, 0.8468, 0.932], ["B", 0.4692, 0.9087, 0.6588], ["O", 0.3436, 0.8549, 0.987], ["O", 0.3368, 0.0505, 0.7075], ["B", 0.7405, 0.376, 0.8091], ["B", 0.1604, 0.1481, 0.4836], ["Ga", 0.3471, 0.809, 0.6024], ["O", 0.1139, 0.9518, 0.7814], ["O", 0.4265, 0.7437, 0.5647], ["B", 0.0903, 0.4873, 0.6773], ["O", 0.0796, 0.3846, 0.6901], ["Ga", 0.7794, 0.121, 0.7055], ["B", 0.0379, 0.717, 0.5095], ["O", 0.6775, 0.5, 0.5795], ["O", 0.568, 0.8806, 0.9582], ["Ga", 0.6088, 0.993, 0.7693], ["B", 0.0473, 0.8637, 0.6749], ["O", 0.9566, 0.8762, 0.6998], ["O", 0.5063, 0.9184, 0.828], ["B", 0.5139, 0.4825, 0.7363], ["O", 0.398, 0.5398, 0.502], ["B", 0.1972, 0.5774, 0.8836], ["O", 0.1083, 0.1381, 0.4497], ["O", 0.0344, 0.79, 0.7553], ["O", 0.0649, 0.9118, 0.5428], ["O", 0.0422, 0.363, 0.6037], ["B", 0.3947, 0.5304, 0.5414], ["O", 0.8411, 0.4345, 0.8179], ["O", 0.8415, 0.8128, 0.7487], ["O", 0.274, 0.1274, 0.9486], ["B", 0.1553, 0.719, 0.9543], ["O", 0.3567, 0.8687, 0.4658], ["O", 0.7735, 0.6766, 0.4929], ["O", 0.7225, 0.2854, 0.8347], ["B", 0.6131, 0.644, 0.8517], ["O", 0.1297, 0.0878, 0.9927], ["O", 0.4911, 0.2241, 0.9345], ["O", 0.7238, 0.0009, 0.7283], ["O", 0.3852, 0.0268, 0.5006], ["Ga", 0.7196, 0.8561, 0.715], ["Ga", 0.3299, 0.6108, 0.6775], ["O", 0.628, 0.9781, 0.5732], ["O", 0.1952, 0.317, 0.7594], ["O", 0.6304, 0.8329, 0.7581], ["Ga", 0.1416, 0.7207, 0.6196], ["O", 0.0068, 0.9659, 0.9109], ["B", 0.5418, 0.5459, 0.9536], ["O", 0.2016, 0.8255, 0.5842], ["O", 0.2329, 0.3401, 0.6088], ["O", 0.3806, 0.4209, 0.8914], ["O", 0.5874, 0.6298, 0.9758], ["Ga", 0.1153, 0.2141, 0.8889], ["O", 0.1385, 0.7334, 0.5277], ["O", 0.7555, 0.3283, 0.7657], ["O", 0.5903, 0.4465, 0.958], ["O", 0.306, 0.5998, 0.8911], ["O", 0.6326, 0.1303, 0.8608], ["B", 0.9948, 0.9033, 0.5131], ["Ga", 0.554, 0.124, 0.6606], ["O", 0.4506, 0.568, 0.932], ["O", 0.383, 0.5138, 0.6384], ["O", 0.1368, 0.9283, 0.6783], ["B", 0.4006, 0.9977, 0.7333], ["O", 0.9825, 0.8039, 0.4938], ["O", 0.4837, 0.0495, 0.7511], ["O", 0.1241, 0.0722, 0.8704], ["O", 0.5664, 0.8418, 0.5304], ["B", 0.7093, 0.5887, 0.4909], ["O", 0.441, 0.2125, 0.5121], ["O", 0.2613, 0.2756, 0.8864], ["Ga", 0.8091, 0.6129, 0.9012], ["O", 0.8023, 0.2018, 0.4983], ["Ga", 0.6793, 0.4755, 0.6373], ["B", 0.7014, 0.0515, 0.5871], ["B", 0.323, 0.8376, 0.9484], ["O", 0.7094, 0.9698, 0.8091], ["O", 0.4909, 0.5087, 0.5614], ["O", 0.5354, 0.9933, 0.903], ["O", 0.8127, 0.547, 0.9507], ["O", 0.63, 0.5841, 0.4628], ["O", 0.5121, 0.6906, 0.8587], ["O", 0.6389, 0.1906, 0.7017], ["B", 0.0802, 0.9725, 0.8824], ["O", 0.1866, 0.6239, 0.9691], ["B", 0.8902, 0.5541, 0.6633], ["O", 0.3925, 0.6497, 0.8053], ["O", 0.3239, 0.9918, 0.8312], ["O", 0.5217, 0.3709, 0.7375], ["Ga", 0.8987, 0.3606, 0.6088], ["B", 0.6332, 0.9299, 0.5367], ["O", 0.8406, 0.4037, 0.5572], ["O", 0.19, 0.535, 0.6671], ["O", 0.6046, 0.6698, 0.5575], ["O", 0.9345, 0.99, 0.4974], ["O", 0.8651, 0.8715, 0.9758], ["Ga", 0.4493, 0.4083, 0.6712], ["B", 0.3259, 0.928, 0.4981], ["O", 0.6968, 0.9681, 0.5076], ["O", 0.0381, 0.7813, 0.6487], ["Ga", 0.1783, 0.4336, 0.7928], ["B", 0.5288, 0.7553, 0.5517], ["B", 0.3494, 0.141, 0.5128], ["B", 0.503, 0.9126, 0.9287], ["B", 0.5833, 0.565, 0.5658], ["O", 0.8611, 0.7564, 0.8994], ["O", 0.6964, 0.1124, 0.9533], ["O", 0.6444, 0.441, 0.8066], ["O", 0.9974, 0.55, 0.6711], ["O", 0.8386, 0.4728, 0.6398], ["B", 0.9385, 0.41, 0.8015], ["O", 0.1145, 0.8899, 0.8587], ["O", 0.9134, 0.4979, 0.8998], ["B", 0.7497, 0.4694, 0.5506], ["B", 0.3817, 0.527, 0.9047], ["O", 0.7267, 0.4944, 0.5138], ["B", 0.6584, 0.1976, 0.8287], ["Ga", 0.1842, 0.0282, 0.8197], ["O", 0.0347, 0.4566, 0.8164], ["O", 0.8729, 0.1974, 0.7349], ["Ga", 0.2505, 0.4969, 0.6129], ["O", 0.2057, 0.544, 0.7609], ["O", 0.0433, 0.7487, 0.9555], ["O", 0.6789, 0.1099, 0.6216], ["B", 0.1127, 0.8434, 0.7761], ["Ga", 0.1921, 0.0539, 0.6959], ["O", 0.0059, 0.6111, 0.5107], ["O", 0.9225, 0.3829, 0.9594], ["O", 0.8282, 0.6376, 0.6767], ["B", 0.1713, 0.2074, 0.7678], ["O", 0.1247, 0.5849, 0.5941], ["Ga", 0.2041, 0.7779, 0.8479], ["O", 0.4001, 0.8679, 0.9217], ["Ga", 0.7475, 0.8274, 0.7929], ["Ga", 0.2804, 0.6639, 0.7706], ["O", 0.178, 0.169, 0.8034], ["O", 0.8107, 0.7708, 0.8351], ["B", 0.7959, 0.8143, 0.8705], ["B", 0.3849, 0.8079, 0.7146], ["O", 0.7878, 0.2684, 0.614], ["B", 0.1306, 0.2972, 0.5986], ["O", 0.6517, 0.6168, 0.6468], ["O", 0.1897, 0.1732, 0.6619], ["Ga", 0.6261, 0.9718, 0.8553], ["O", 0.2697, 0.1774, 0.4815], ["Ga", 0.3422, 0.2552, 0.9326], ["B", 0.9463, 0.828, 0.7348], ["B", 0.7268, 0.6805, 0.6646], ["O", 0.0089, 0.2914, 0.8692], ["O", 0.3277, 0.7094, 0.7208], ["O", 0.453, 0.19, 0.6315], ["O", 0.7998, 0.0746, 0.571], ["O", 0.1504, 0.4826, 0.8956], ["O", 0.3767, 0.8865, 0.7418], ["O", 0.1867, 0.6077, 0.4548], ["B", 0.5281, 0.2239, 0.4887], ["O", 0.3578, 0.8037, 0.8455], ["O", 0.3505, 0.3936, 0.4482], ["B", 0.3978, 0.9133, 0.8348], ["O", 0.347, 0.3604, 0.972], ["B", 0.1661, 0.8473, 0.545], ["B", 0.4249, 0.71, 0.8351], ["O", 0.1531, 0.4528, 0.5063], ["O", 0.1127, 0.1387, 0.519], ["Ga", 0.865, 0.333, 0.5087], ["O", 0.268, 0.4097, 0.8339]]}, "definitions": "The barrier for holes is the channel's valence edge less the insulator's, and that for electrons is the insulator's conduction edge less the channel's. By our own rule, the glass's valence edge passes over one filled level for every 20 anions, which in oxides usually puts it 0.2 to 0.7 eV under the highest, and with nitrogen can put it further. Its conduction edge passes over up to as many empty levels that are spread over fewer than ten atoms.", "run_times": ["r²SCAN and HSE06 on the channel's crystal in our DFT code (8 atoms): 52 s on 16 vCPUs (AMD EPYC).", "melt, quench and vibrations of the glass with PET-MAD, 6 runs (125 atoms): 2,158 to 3,386 s each on 4 vCPUs (AMD EPYC).", "r²SCAN relaxation of the glass in our DFT code, 6 runs (125 atoms): 205 to 811 s each on 16 vCPUs (AMD EPYC, Intel Xeon).", "levels of the glass in our DFT code, once with HSE06 and twice with dielectric-dependent PBE0, 6 runs (125 atoms): 286 to 542 s each on 16 vCPUs (AMD EPYC).", "melt and quench of the insulator on the channel with PET-MAD, 10 runs (295 atoms): 752 to 2,390 s each on 16 vCPUs (AMD EPYC, Intel Xeon).", "r²SCAN relaxation of the stack in our DFT code, 10 runs (295 atoms): 322 to 538 s each on 16 vCPUs (AMD EPYC, Intel Xeon)."]}